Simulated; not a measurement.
{"formula": "K3Li2HgF9", "space_group": "P-3m1", "property": "refractive index and optical absorption", "method": {"name": "r²SCAN by independent particles, moved to HSE06's gap, without excitons, local fields, phonons or spin–orbit coupling", "program": "dft", "known_error": "We have no test on magnets, and in our tests on 54 other crystals with direct gaps over 1.2 eV, it missed the refractive index measured below the gap by 3% on average."}, "notes": ["The onsets share the error of HSE06's gap. We have no test on such magnets, and in our tests on 44 magnetic insulators of 3d metals HSE06 missed the measured gap by 0.7 eV on average.", "The remaining notes are on the crystal's structure and ground state.", "r²SCAN can choose the wrong magnetic order, or give one to a crystal that really has none."], "caution": "Some of these results are doubtful; see the notes after them.", "structure": {"cell": {"a": 5.759, "c": 7.279}, "sites": [["K", "1a", 0, 0, 0], ["K", "2d", "1/3", "2/3", 0.291], ["Li", "2d", "1/3", "2/3", 0.8851], ["Hg", "1b", 0, 0, 0.5], ["F", "3e", 0.5, 0, 0], ["F", "6i", 0.1681, 0.8319, 0.6686]], "relaxed_in": "r²SCAN", "starting_structure": "a calculated one from the Alexandria database"}, "values": {"refractive_index_at_long_wavelengths": 1.96, "electronic_permittivity": 3.86, "refractive_index_at_589_nm": 1.56, "refractive_index_at_589_nm_by_polarisation": {"across c": 1.82, "along c": 1.26}, "birefringence_at_long_wavelengths": 0.256, "birefringence_at_589_nm": 0.791, "abbe_number": null, "onset_of_direct_absorption_at_1_per_μm_eV": 1.32, "onset_above_band_gap_eV": 0.12, "onset_of_direct_absorption_at_10_per_μm_eV": 1.78, "direct_absorption_at_589_nm_per_μm": 27, "efficiency_of_an_ideal_solar_cell_0.5_μm_thick_by_direct_absorption_percent": 29.2}, "ground_state": {"method": "r²SCAN", "program": "dft", "energy_above_hull_meV_per_atom": 23, "magnetic_order": "antiferromagnetic"}, "notes_on_the_results": {"notes": ["Every transition is moved up by 0.97 eV, which makes the least direct gap 1.28 eV, as in HSE06. The band gap in HSE06 is 1.20 eV, and without phonons nothing is absorbed between the two.", "The transition across r²SCAN's least direct gap is forbidden or nearly so: its Kane energy 2|p|²/m is under 0.01 eV. No transition at that point up to 3.0 eV higher has a mean Kane energy of 1 eV.", "The polarisations' onsets lie close together: their spread, from where one reaches 1 per μm to where all do, is 0.07 eV.", "Up to 8 eV, the mean ε₂, smoothed by 0.1 eV, has peaks of 5.2 at 2.0 eV, 2.7 at 3.4 eV, 1.8 at 3.8 eV and 6.0 at 4.7 eV.", "Light of 589 nm lies above the direct gap, so the index there is the real part of a complex one, which we haven't tested and which can change fast with the wavelength. The mean index doesn't rise from 656 nm to 486, where it is 2.54 and 1.31, so it has no Abbe number.", "Sunlight (AM1.5G) offers 40.0 mA/cm² above the band gap of 1.20 eV, of which a film 500 nm thick on a mirror, with no reflection at its front, absorbs 35.2 by direct transitions. With only the radiative loss of a perfect absorber with that gap, a film's efficiency would be 29.2%. That is as uncertain as the absorption near the edge.", "The shift exceeds the gap that it corrects, so the strength of the absorption near the edge is uncertain. Where that absorption is strong, the index is uncertain too, even at long wavelengths. In a magnet one shift for all transitions is crude, and those within an ion's own shell, which colour many such crystals, are missing. If p, d or f levels of Hg form a band edge, spin–orbit coupling mixes them, which can brighten a weak or forbidden transition, though not one that parity forbids.", "The order of its spins splits polarisations that the given structure makes alike, so the spread of the onsets is unsure, and the birefringence may owe something to that order.", "The remaining notes are on the crystal's structure and ground state.", "In r²SCAN, a gap as narrow as this crystal's is often half the real one, or less."]}, "run_times": {"this_property": ["HSE06 single point with band energies (30 atoms, 18 k-points, bands at 7 k-points, spin-polarised): 2.2 min on 16 vCPUs (Intel Xeon).", "r²SCAN single point with independent-particle optics (30 atoms, 120 k-points, 206 bands, k·p interpolation between the k-points, spin-polarised): 1.9 min on 16 vCPUs (Intel Xeon).", "r²SCAN single point with independent-particle optics (30 atoms, 120 k-points, 1 k-point for the optics, 35 empty bands, spin-polarised): 62 s on 16 vCPUs (Intel Xeon).", "Together these used 81 vCPU-minutes."]}}